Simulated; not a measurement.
{"formula": "TaV5S2", "space_group": "Immm", "property": "Bader charges", "method": {"name": "r²SCAN, with Bader's analysis of the density", "program": "our DFT code", "known_error": "In our tests on over 100 crystals, our DFT code's and VASP's mean charges of an element differed by 0.01 e in the median, and by about 0.3 e at most, in perchlorates, where our DFT code's match a calculation with all the electrons."}, "notes": ["Sites are numbered by element in the order of the structure's list, and are given only where an element's atoms differ by 0.05 e or more.", "A Bader charge is not an oxidation state: in a salt it's usually smaller, and in an alloy it also counts how the atoms share the space.", "Our own script averages the atoms' charges, and gives any maximum of the density on a bond between two like atoms of a non-metal or metalloid to those atoms.", "Electrons between the atoms, as in an electride, count as an atom's unless the density has a maximum there.", "The values leave out spin–orbit coupling."], "caution": "The crystal's structure or ground state is in some doubt; see the notes after the results.", "values": {"mean_charges_e": {"Ta": -0.18, "V": 0.62, "S": -1.46}, "charges_of_unlike_sites_e": {"V1": 0.45, "V2": 0.66}, "mean_basin_volumes_Å3": {"Ta": 19.2, "V": 11.5, "S": 16.8}}, "structure": {"cell": {"a": 3.119, "b": 6.133, "c": 11.557}, "sites": [["Ta", "2a", 0, 0, 0], ["V", "2d", 0.5, 0, 0.5], ["V", "8l", 0, 0.2478, 0.3648], ["S", "4j", 0.5, 0, 0.2873]], "relaxed_in": "r²SCAN", "starting_structure": "a calculated one from the Alexandria database"}, "ground_state": {"method": "r²SCAN", "program": "our DFT code", "energy_above_hull_meV_per_atom": 146, "magnetic_order": "antiferromagnetic", "kind_of_order_is_decided_in_this_method": false}, "notes_on_the_results": {"notes": ["The remaining notes are on the crystal's structure and ground state.", "The magnetic order is undecided, since the lowest states are too close to rank with confidence. DFT often gives a metal weak moments that the real one lacks, so this one's may not be real."]}, "run_times": {"this_property": ["Our DFT code, r²SCAN single point with Bader charges (8 atoms, 960 k-points, spin-polarised): 55 s on 16 vCPUs (AMD EPYC)."]}}